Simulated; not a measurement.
{"formula": "PtSn", "space_group": "Pnma", "property": "orbital make-up of the electronic states", "method": {"name": "r²SCAN, with Löwdin's projections of the states", "program": "our DFT code", "known_error": "In our tests on 61 crystals, our DFT code and VASP agreed within 0.05 eV on a centre and 1 point on a share nine times in ten, but another choice of orbitals often changes a share by 10 to 60% of itself, and typically moves a centre by 0.1 eV, or by 0.3 for an early metal's d and 0.7 for a metal's p."}, "notes": ["Our DFT code projects the states on free atoms' orbitals, made orthogonal by Löwdin's method, and our own script averages over energy, so counts and shares are approximate.", "A shell's centre is the mean energy of the middle 80% of its filled states, over all its element's atoms, and its marks are the means around their 10% and 90% points. Its count includes its share of the bonds, so a formally empty shell has one too.", "Energies are from the Fermi level, and states are counted down to −12 eV, or −17 for Sn 5s and Sn 5p. A shell may have gaps between its marks, so its centre is a mean and needn't be a level. Weight in a distant band can pull a mark far out, and the centre too.", "Densities of states are of both spins, and are converged to about 5%, except beside narrow peaks and in dips. Those at the Fermi level are averaged over about 0.1 eV, so beside a steep edge they take in its tail.", "The rest of the states lies in shells that aren't named, such as most elements' outer s, or in no orbital, as between the atoms. Most metals' empty p shells aren't projected on, so their neighbours' counts and shares take in part of that weight.", "These states are calculated without spin–orbit coupling, which would split Pt 5d and Sn 5p."], "structure": {"cell": {"a": 6.158, "b": 3.974, "c": 6.401}, "sites": [["Pt", "4c", 0.0078, 0.25, 0.1929], ["Sn", "4c", 0.1927, 0.25, 0.5934]], "relaxed_in": "r²SCAN", "starting_structure": "a calculated one from the Alexandria database"}, "values": {"filled_shells": {"Pt 5d": {"electrons_per_atom": 9.1, "centre_eV": -3.92, "lower_mark_eV": -5.8, "upper_mark_eV": -2.2}, "Sn 5s": {"electrons_per_atom": 1.5, "centre_eV": -8.08, "lower_mark_eV": -10.6, "upper_mark_eV": -2.2}, "Sn 5p": {"electrons_per_atom": 2.6, "centre_eV": -4.26, "lower_mark_eV": -7.9, "upper_mark_eV": -1.1}}, "states_at_the_fermi_level_per_eV_per_atom": 0.22, "mean_states_per_eV_per_atom_in_ranges_from_the_fermi_level": {"−1.5 to 0 eV": 0.31, "−0.3 to 0 eV": 0.22, "0 to 0.3 eV": 0.25, "0 to 1.5 eV": 0.37}, "shares_at_the_fermi_level_percent": {"Sn 5p": 38, "Pt 5d": 37, "Sn 5s": 16, "the rest": 9}, "states_at_the_fermi_level_per_eV_per_atom_of_its_element": {"Pt 5d": 0.16, "Sn 5s": 0.072, "Sn 5p": 0.17}}, "ground_state": {"method": "r²SCAN", "program": "our DFT code", "energy_above_hull_meV_per_atom": 77, "magnetic_order": "none"}, "notes_on_the_results": {"notes": ["Within 1.5 eV of the Fermi level the density of states, per eV and atom and averaged over about 0.1 eV, is highest (0.47) at the lower end of that range. Within 1.5 eV of the Fermi level it is lowest (0.22) at −0.25 eV.", "The remaining notes are on the crystal's structure and ground state.", "The crystal lies 77 meV per atom above another structure of this formula, a measured one (COD 1539840) in space group P6_3/mmc."]}, "run_times": {"this_property": ["Our DFT code, r²SCAN single point with density of states (8 atoms, 324 k-points, 1,870-point k-mesh for the density of states): 38 s on 16 vCPUs (Intel Xeon)."]}}